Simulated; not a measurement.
{"material": "amorphous Sb₄₄As₁₆Te₄₀", "family": "infrared chalcogenide glasses", "design": {"base": "Sb", "second": "As", "second_percent": 16, "third": "Te", "third_percent": 40, "fourth": null, "fourth_percent": 0}, "nominal_atomic_percent": {"As": 16.0, "Sb": 44.0, "Te": 40.0}, "method": "One cell of this glass, which learned potentials quenched from the melt and DFT then relaxed. One cell's values scatter about the glass's. The melts were cooled under a load, which was chosen to bring six trial glasses near their measured densities. So fast a quench leaves more disorder than a real glass has, and the composition may really crystallise or unmix. The cells were relaxed in r²SCAN+rVV10 at one k-point, without spin, first by VASP and then more tightly by our DFT code, which moved this cell's atoms by up to 0.06 Å. The density, the neighbours, the spectrum and HSE06's levels are our DFT code's, of the cells as it left them. The moduli, the formation energy and any dielectric constant are VASP's, of the cells as VASP had left them. A cell counts as relaxed if no force is over 0.15 eV/Å. A learned potential proposes how the ions follow a strain or a field, and directions in which it slides are pinned. That can leave one cell's modulus a fifth too high. The moduli are Voigt's averages, an upper bound. Neighbours are counted within 0.4 Å of the sum of their covalent radii but not across four-membered rings, and their means are over the atoms. The mean bond length averages each kind of bond's median. The formation energy is from the elements' crystals and molecules, whose runs had their own cutoff and k-meshes, with no correction. The electrons' responses are plain r²SCAN's. The spectrum is our DFT code's, of independent electrons on a 2×2×2 mesh, with the empty bands raised by HSE06's shift. Tauc's line is fitted where α is 100,000 to 400,000 per cm. The index is at 1550 nm, from that spectrum alone. The index leaves out the defects' absorption, below the Tauc gap or under 0.25 eV in r²SCAN. A nearly gapless cell's index can be a fifth from the others'. In plain r²SCAN this cell's gap is 0.31 eV at Γ, but 0.04 eV on the spectrum's mesh, so a gap at Γ overstates its band gap.", "check_against_measurements": {"summary": "Against measurements on chalcogenide films and glasses, this method's mean error, and its root-mean-square error in a change, were: density 3% low and 4% (32 cases, and 1 with no value); Young's modulus 14% low and 20% (32 cases); index 7% high and 11% (18 cases); dielectric constant κ 4% high and 24% (8 cases, and 2 with no value); Tauc gap 22% low and 29% (27 cases). Over amorphous materials of all sorts, they were 1% high and 2% for 50 bond lengths, and 1% high and 13% for 53 coordination numbers. Between like materials the Tauc gap did no better than predicting no change. There were too few cases to judge dielectric constant κ. No formation energy or thermal conductivity was compared. The check didn't have our DFT code's relaxation, spectra and levels, so the errors with those are untested.", "properties": {"density": {"bar": "met", "least_change_taken_as_resolved": "10%"}, "Young's modulus": {"bar": "missed, with an error in a change of 20%, against a bar of 13% and 44% for predicting no change", "least_change_taken_as_resolved": "22%"}, "refractive index": {"bar": "missed, with an error in a change of 11%, against a bar of 3.5% and 22% for predicting no change", "least_change_taken_as_resolved": "13%"}, "mean bond length": {"bar": "missed, with an error in a change of 2.7% among films, against a bar of 2% and 22% for predicting no change", "least_change_taken_as_resolved": "4%"}, "mean coordination number": {"bar": "missed, with an error in a change of 13% (15% among films), against a bar of 10% and 69% for predicting no change", "least_change_taken_as_resolved": "17%"}}, "failed": {"Tauc gap, between like materials": "an error in a change of 29%, against a bar of 9% and 24% for predicting no change"}}, "atoms_in_the_cell": {"As": 16, "Sb": 44, "Te": 40}, "density_g_per_cm3": 5.899, "youngs_modulus_gpa": null, "mean_coordination": 2.7, "mean_bond_length_angstrom": 2.816, "formation_energy_ev_per_atom": 0.047, "refractive_index": 5.014, "tauc_gap_ev": 0.545, "bulk_modulus_gpa": null, "shear_modulus_gpa": null, "hse06_gap_between_levels_at_gamma_ev": 0.386, "failures": ["It gave no response to a field. As VASP had left it, its gap in r²SCAN is under 0.25 eV, which is too narrow for a finite field."], "structure_from_the_learned_potential": {"cubic_cell_side_angstrom": 14.665, "positions_angstrom": {"As": [[11.162, 2.146, 0.893], [7.423, 5.396, 4.656], [13.025, 5.838, 6.173], [11.635, 0.842, 13.517], [5.671, 14.216, 11.894], [9.464, 3.387, 14.287], [8.352, 4.861, 1.223], [4.66, 12.805, 13.695], [12.186, 13.199, 10.838], [8.482, 7.91, 2.001], [14.561, 3.73, 9.442], [13.507, 12.166, 12.703], [11.243, 11.402, 13.269], [13.595, 12.644, 6.175], [0.166, 13.157, 4.085], [9.908, 4.185, 7.882]], "Sb": [[6.739, 7.917, 4.077], [1.479, 9.848, 4.012], [3.958, 7.398, 9.872], [0.747, 8.398, 0.971], [7.072, 3.315, 2.974], [1.008, 13.522, 7.653], [14.43, 10.112, 6.317], [6.403, 5.323, 14.094], [7.765, 11.527, 4.902], [7.721, 5.718, 8.253], [13.458, 10.928, 2.3], [2.468, 13.955, 5.21], [5.898, 0.307, 5.145], [3.004, 10.083, 0.008], [1.175, 5.21, 7.651], [13.175, 3.974, 0.575], [0.919, 4.856, 3.508], [12.442, 7.721, 7.964], [0.684, 5.266, 11.481], [3.643, 11.304, 5.416], [2.177, 9.951, 11.933], [6.035, 13.558, 1.239], [1.546, 1.681, 10.396], [4.406, 3.601, 1.893], [11.09, 9.668, 11.173], [13.497, 7.197, 3.891], [10.416, 5.391, 5.528], [6.308, 8.034, 0.388], [13.401, 0.775, 3.995], [12.304, 2.568, 11.579], [13.499, 0.622, 9.809], [11.902, 9.431, 0.273], [14.017, 8.657, 13.104], [7.251, 9.684, 12.435], [6.806, 7.515, 10.405], [9.306, 14.504, 12.478], [7.002, 9.493, 8.198], [12.482, 2.357, 7.672], [4.084, 13.226, 9.882], [2.688, 14.55, 14.01], [13.724, 14.068, 14.554], [6.47, 1.331, 9.017], [5.54, 5.038, 6.511], [8.439, 5.607, 12.06]], "Te": [[4.532, 7.183, 2.424], [3.418, 7.37, 12.776], [8.062, 11.769, 14.609], [9.67, 1.739, 10.407], [9.789, 13.714, 8.223], [11.804, 13.292, 1.861], [0.222, 1.963, 6.215], [1.555, 5.684, 0.859], [7.687, 1.481, 14.163], [10.737, 0.763, 6.055], [11.796, 9.519, 4.308], [3.318, 3.644, 4.501], [7.371, 2.349, 6.531], [0.463, 7.504, 9.186], [0.52, 2.646, 12.937], [4.807, 10.545, 10.768], [9.549, 7.944, 13.367], [5.15, 11.315, 2.765], [6.117, 12.772, 6.986], [1.475, 12.281, 1.041], [10.876, 3.037, 4.101], [6.516, 3.851, 10.314], [8.271, 14.079, 3.781], [2.061, 10.844, 8.022], [2.064, 7.279, 5.001], [9.28, 10.452, 2.092], [11.205, 5.701, 9.615], [4.287, 1.74, 12.321], [10.123, 11.489, 6.632], [1.713, 13.143, 11.435], [3.796, 1.245, 8.051], [12.936, 11.151, 9.431], [0.315, 2.183, 2.056], [4.84, 7.969, 6.886], [8.737, 11.142, 10.409], [3.511, 4.658, 9.365], [12.88, 6.128, 12.632], [3.826, 0.754, 2.053], [11.662, 5.95, 2.055], [9.023, 8.102, 6.797]]}}, "structure_relaxed_by_dft": {"cubic_cell_side_angstrom": 14.861, "positions_angstrom": {"As": [[11.27, 2.379, 0.714], [7.746, 5.419, 4.683], [13.245, 5.955, 6.379], [11.842, 0.797, 13.775], [6.061, 13.945, 12.335], [9.471, 3.443, 14.291], [8.561, 5.041, 1.056], [4.823, 12.817, 14.139], [12.426, 13.319, 11.188], [8.573, 8.1, 2.263], [14.386, 3.907, 9.562], [13.753, 12.149, 12.945], [11.44, 11.484, 13.503], [13.832, 12.865, 6.324], [0.191, 13.238, 4.18], [10.142, 4.535, 8.029]], "Sb": [[6.837, 7.921, 4.319], [1.611, 10.124, 4.042], [3.946, 7.55, 9.802], [0.682, 8.091, 0.953], [7.364, 3.493, 2.906], [1.127, 13.716, 7.725], [14.688, 10.306, 6.316], [6.529, 5.666, 14.252], [7.691, 11.79, 5.17], [7.766, 5.781, 8.413], [13.718, 10.817, 2.113], [2.546, 14.019, 5.222], [5.845, 0.598, 5.468], [2.939, 9.718, 14.751], [1.112, 5.324, 7.94], [13.132, 4.378, 0.742], [0.947, 4.417, 3.094], [12.782, 8.023, 7.972], [0.645, 5.123, 11.681], [3.714, 11.375, 5.594], [2.121, 10.142, 12.027], [6.207, 13.509, 1.541], [0.983, 1.707, 10.2], [4.72, 4.152, 1.964], [11.068, 9.852, 11.359], [13.897, 7.028, 3.97], [10.621, 5.775, 5.653], [6.507, 8.328, 0.517], [13.892, 0.766, 3.928], [12.156, 2.388, 11.63], [13.268, 0.551, 9.723], [11.927, 9.355, 0.272], [13.985, 8.308, 13.407], [6.871, 10.212, 12.332], [6.814, 7.863, 10.498], [9.39, 14.677, 13.0], [6.931, 9.622, 8.111], [12.42, 2.574, 6.999], [4.155, 13.769, 10.464], [2.997, 14.686, 14.495], [14.132, 14.038, 14.823], [6.421, 1.555, 9.196], [6.007, 4.604, 6.499], [8.569, 6.094, 12.25]], "Te": [[4.669, 7.179, 2.438], [3.532, 7.473, 13.016], [8.271, 11.83, 0.213], [9.526, 1.663, 10.837], [10.078, 13.99, 8.197], [12.169, 13.215, 1.841], [0.291, 2.003, 6.205], [1.802, 5.506, 0.553], [7.804, 1.47, 14.652], [10.99, 0.382, 5.902], [12.402, 9.557, 4.325], [3.418, 3.899, 4.443], [7.839, 2.355, 6.698], [0.367, 7.655, 9.42], [0.63, 2.5, 12.905], [4.591, 10.69, 10.487], [9.224, 8.468, 13.573], [5.121, 11.281, 2.893], [6.044, 13.201, 7.117], [1.614, 12.611, 1.089], [11.586, 3.457, 4.305], [6.635, 4.084, 10.421], [8.278, 14.205, 3.868], [2.06, 11.041, 8.136], [1.738, 7.544, 5.108], [9.39, 10.606, 2.417], [11.156, 6.349, 9.681], [4.75, 1.353, 12.052], [10.035, 11.565, 6.912], [1.796, 13.132, 11.864], [4.054, 1.628, 7.661], [12.906, 11.307, 9.613], [0.683, 1.856, 1.892], [4.815, 7.92, 7.026], [8.742, 11.292, 10.445], [3.302, 4.745, 9.767], [12.818, 5.726, 13.053], [4.289, 0.906, 2.049], [11.501, 6.311, 2.054], [8.984, 8.337, 6.641]]}}, "structure_as_vasp_had_left_it": {"cubic_cell_side_angstrom": 14.864, "positions_angstrom": {"As": [[11.277, 2.384, 0.731], [7.749, 5.409, 4.69], [13.248, 5.955, 6.385], [11.838, 0.794, 13.795], [6.063, 13.929, 12.344], [9.483, 3.45, 14.299], [8.559, 5.043, 1.063], [4.811, 12.801, 14.144], [12.418, 13.321, 11.186], [8.579, 8.096, 2.261], [14.391, 3.91, 9.557], [13.749, 12.158, 12.948], [11.427, 11.496, 13.503], [13.82, 12.871, 6.323], [0.187, 13.245, 4.182], [10.148, 4.525, 8.038]], "Sb": [[6.848, 7.922, 4.33], [1.601, 10.141, 4.034], [3.948, 7.547, 9.8], [0.668, 8.104, 0.965], [7.361, 3.48, 2.909], [1.11, 13.731, 7.732], [14.683, 10.308, 6.32], [6.522, 5.655, 14.258], [7.713, 11.768, 5.15], [7.764, 5.78, 8.409], [13.721, 10.827, 2.122], [2.539, 14.055, 5.229], [5.885, 0.579, 5.435], [2.921, 9.766, 14.787], [1.112, 5.327, 7.923], [13.15, 4.384, 0.739], [0.941, 4.427, 3.095], [12.781, 8.03, 7.977], [0.669, 5.133, 11.669], [3.713, 11.4, 5.595], [2.127, 10.102, 12.038], [6.205, 13.519, 1.531], [0.995, 1.706, 10.183], [4.716, 4.164, 1.966], [11.07, 9.85, 11.36], [13.896, 7.033, 3.969], [10.618, 5.769, 5.656], [6.507, 8.332, 0.511], [13.874, 0.771, 3.935], [12.196, 2.396, 11.658], [13.267, 0.557, 9.72], [11.918, 9.359, 0.273], [13.99, 8.324, 13.402], [6.87, 10.208, 12.333], [6.823, 7.848, 10.499], [9.384, 14.686, 12.991], [6.939, 9.633, 8.122], [12.427, 2.582, 7.035], [4.15, 13.788, 10.464], [2.984, 14.682, 14.481], [14.115, 14.059, 14.822], [6.448, 1.533, 9.187], [5.992, 4.593, 6.5], [8.572, 6.065, 12.25]], "Te": [[4.669, 7.186, 2.445], [3.524, 7.5, 13.021], [8.261, 11.82, 0.189], [9.548, 1.698, 10.843], [10.081, 13.986, 8.223], [12.157, 13.228, 1.85], [0.296, 2.002, 6.213], [1.805, 5.519, 0.551], [7.804, 1.48, 14.655], [10.977, 0.4, 5.926], [12.39, 9.564, 4.333], [3.414, 3.902, 4.453], [7.856, 2.358, 6.699], [0.376, 7.659, 9.423], [0.633, 2.496, 12.896], [4.598, 10.688, 10.473], [9.234, 8.453, 13.569], [5.138, 11.284, 2.909], [6.05, 13.176, 7.098], [1.604, 12.599, 1.085], [11.593, 3.442, 4.313], [6.633, 4.072, 10.419], [8.303, 14.201, 3.865], [2.059, 11.053, 8.139], [1.742, 7.559, 5.106], [9.4, 10.607, 2.401], [11.145, 6.357, 9.693], [4.759, 1.347, 12.073], [10.048, 11.559, 6.926], [1.788, 13.134, 11.859], [4.075, 1.597, 7.652], [12.92, 11.306, 9.617], [0.666, 1.859, 1.89], [4.816, 7.929, 7.023], [8.738, 11.295, 10.44], [3.307, 4.731, 9.756], [12.835, 5.73, 13.042], [4.277, 0.898, 2.053], [11.508, 6.317, 2.059], [8.995, 8.331, 6.641]]}}, "notes_on_the_results": {"why_null": "Values of youngs_modulus_gpa, bulk_modulus_gpa and shear_modulus_gpa that aren't known to be sound are left out."}, "run_times": ["melt and quench on a learned NEP in LAMMPS, and an anneal on PET-MAD-S 1.6, 6 runs (100 atoms): 1,176 to 1,473 s each on 4 vCPUs (AMD EPYC).", "r²SCAN+rVV10 relaxation in our DFT code, 6 runs (100 atoms): 68 to 157 s each on 8 vCPUs (AMD EPYC).", "r²SCAN optical spectrum and HSE06 levels in our DFT code, 6 runs (100 atoms): 116 to 303 s each on 16 vCPUs (AMD EPYC, Intel Xeon)."]}